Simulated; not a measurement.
{"formula": "LaTa3O9", "space_group": "Pnma", "property": "Seebeck coefficient against doping and temperature", "of": {"carriers": "holes"}, "method": {"name": "Boltzmann equation at a constant relaxation time, on r²SCAN's bands with spin–orbit coupling", "program": "The DFT code and BoltzTraP2 26.3.1", "known_error": "In our only tests with gaps over 1 eV in r²SCAN, on three oxides and TiCoSb, whose gaps reach 2.2 eV, it fell short of all 14 measured coefficients, typically by a third. Our checks add no k-points between the lines that a note describes, so a value can occasionally be off by several times what they show, above all where many bands cross near an edge, as in a supercell."}, "notes": ["Each mass is that of one parabolic band with as many holes and the same conductivity or Seebeck coefficient.", "The values without an axis are for grains of all orientations side by side.", "While one sign of carrier conducts, the coefficient depends on how the relaxation time changes with energy, and not on its length. The second set of values has scattering in proportion to the density of states, which in doped crystals missed measurements by more, nearly always falling short, and sometimes had the wrong sign.", "Doping only moves the Fermi level in the static crystal's bands, which is crude at 10²¹ per cm³. Phonon drag and polarons are left out, and whether the crystal can be so doped or so heated isn't calculated.", "The remaining notes are on the crystal's structure and ground state.", "In a wide-gap oxide of Ti, V, Nb, Ta, Mo or W, the gap in r²SCAN is typically 0 to 15% below the measured edge of absorption, by our tests."], "caution": "Some of these results are doubtful; see the notes after them.", "values": {"net_doping_per_cm3": [1e+18, 1e+19, 1e+20, 1e+21], "seebeck_coefficient_microvolt_per_K": {"300 K": [604, 407, 222, 90], "600 K": [717, 519, 324, 148], "900 K": [769, 571, 373, 184]}, "seebeck_coefficient_with_scattering_by_density_of_states_microvolt_per_K": {"300 K": [526, 330, 146, 29], "600 K": [636, 438, 244, 85], "900 K": [700, 502, 306, 126]}, "seebeck_coefficient_by_axis_microvolt_per_K": {"a": {"300 K": [638, 441, 254, 116], "600 K": [753, 555, 359, 176], "900 K": [795, 596, 398, 203]}, "b": {"300 K": [617, 420, 232, 86], "600 K": [709, 511, 315, 127], "900 K": [748, 550, 352, 156]}, "c": {"300 K": [567, 369, 182, 47], "600 K": [673, 475, 281, 120], "900 K": [748, 550, 354, 180]}}, "conductivity_over_relaxation_time_1e18_per_ohm_m_s": {"300 K": [0.012, 0.12, 1.1, 8.2], "600 K": [0.0086, 0.086, 0.84, 7.1], "900 K": [0.0067, 0.067, 0.66, 5.9]}, "conductivity_over_relaxation_time_by_axis_1e18_per_ohm_m_s": {"a": {"300 K": [0.01, 0.1, 1.0, 10], "600 K": [0.01, 0.1, 1.0, 9.8], "900 K": [0.0091, 0.091, 0.9, 8.7]}, "b": {"300 K": [0.012, 0.12, 1.1, 9.5], "600 K": [0.009, 0.09, 0.88, 7.3], "900 K": [0.0066, 0.066, 0.65, 5.5]}, "c": {"300 K": [0.013, 0.13, 1.1, 5.0], "600 K": [0.0068, 0.068, 0.64, 4.2], "900 K": [0.0045, 0.045, 0.44, 3.5]}}, "fermi_level_below_the_valence_band_top_eV": {"300 K": [-0.11, -0.05, 0.01, 0.12], "600 K": [-0.3, -0.18, -0.06, 0.09], "900 K": [-0.51, -0.34, -0.16, 0.04]}, "conductivity_mass_in_electron_masses": {"300 K": [2.4, 2.4, 2.6, 3.4], "600 K": [3.3, 3.3, 3.4, 4.0], "900 K": [4.2, 4.2, 4.3, 4.8]}, "seebeck_mass_in_electron_masses": {"300 K": [2.4, 2.4, 2.5, 3.2], "600 K": [2.8, 2.8, 2.9, 3.0], "900 K": [2.8, 2.8, 2.8, 2.8]}, "highest_power_factor_over_relaxation_time_1e10_W_per_m_K2_s": {"300 K": 6.9, "600 K": 16, "900 K": 20}, "doping_at_that_power_factor_per_cm3": {"300 K": 6e+20, "600 K": 8e+20, "900 K": 1e+21}, "seebeck_coefficient_at_that_power_factor_microvolt_per_K": {"300 K": 116, "600 K": 161, "900 K": 184}, "gap_of_these_bands_eV": 3.27}, "structure": {"cell": {"a": 6.589, "b": 7.685, "c": 12.528}, "sites": [["La", "4c", 0.0486, 0.25, 0.5231], ["Ta", "4a", 0, 0, 0], ["Ta", "8d", 0.2188, 0.0022, 0.2836], ["O", "4c", 0.1918, 0.25, 0.3186], ["O", "4c", 0.2938, 0.25, 0.7959], ["O", "4c", 0.4364, 0.25, 0.5204], ["O", "8d", 0.0271, 0.0327, 0.1565], ["O", "8d", 0.0899, 0.017, 0.6657], ["O", "8d", 0.2165, 0.5278, 0.4568]], "relaxed_in": "r²SCAN", "starting_structure": "a measured one from the Crystallography Open Database"}, "ground_state": {"method": "r²SCAN", "program": "dft", "energy_above_hull_meV_per_atom": 0, "magnetic_order": "none"}, "notes_on_the_results": {"notes": ["The bands have a gap of 3.27 eV, against a gap of 3.30 eV without spin–orbit coupling. r²SCAN puts empty f bands too low and filled ones too high, so these results would be unreliable if the narrow f bands of La lay near a band edge, which this calculation doesn't tell.", "The sums count the calculated bands' states within 1.2 eV of the band edges, with BoltzTraP2's limit on the Fermi function's argument (fd._FD_XMAX) set to 60. For the second set, our script finds the mean squared velocity at each energy in bins of 0.005 meV, on up to eight randomly shifted k-meshes.", "BoltzTraP2 interpolated the bands from 322 k-points that symmetry leaves distinct, and misses further points near the edges by about 1 meV. The crystal's lattice planes lie up to 12.5 Å apart, so each k-point near a band edge was put on a line of 12 across the zone, at right angles to those planes. As a check, the sums were repeated with lines of half as many, and with a Fourier series that is smoother from one line to the next, each time with other random shifts. That changes the given tables of Seebeck coefficients and conductivities by 3% or less, with a coefficient's size taken as at least 86 μV/K and at most 500.", "The highest power factor is sought among the dopings of 10¹⁷ to 10²¹ per cm³ that give the coefficient the carriers' own sign, and leave the Fermi level within 0.5 eV of the gap. At 900 K it is still rising at one of those limits."]}, "run_times": {"this_property": ["r²SCAN+SOC single point with band energies, 4 runs (52 atoms, 18 k-points): from 68 s (bands at 20 k-points) to 3.6 min (bands at 93 k-points) on 16 vCPUs (AMD EPYC), summing to 11 min.", "r²SCAN+SOC single point with band energies, 2 runs (52 atoms, 18 k-points, bands at 50 k-points): 2.6 to 3.3 min each on 16 vCPUs (Intel Xeon).", "BoltzTraP2, band interpolation and Boltzmann transport, 3 runs (52 atoms, 35 bands): from 15 s (271 irreducible k-points) to 21 s (322 irreducible k-points) on 4 vCPUs (AMD EPYC), summing to 53 s.", "Together these used 4.6 vCPU-hours."]}}